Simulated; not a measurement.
{"formula": "C10H15NO", "space_group": "P2_1", "property": "electric field gradients and quadrupole couplings", "method": {"name": "r²SCAN+rVV10", "program": "dft", "known_error": "In our tests on 74 crystals, 83 quadrupole couplings of various elements lay typically 10% from the measured ones, and within 25% four times in five, though small ones can be far off."}, "notes": ["The gradients are for atoms at rest. Vzz is the tensor's principal value of largest size. A coupling is the size of eQVzz/h, for the isotope's tabulated quadrupole moment Q (Stone, IAEA, INDC(NDS)-0833, 2021). A site's number counts its element's sites in the structure's order.", "Our tests had no ²H, and no ¹⁴N in a molecule. Where water or a CH₃, NH₃ or NH₄ group turns, a measured coupling is an average, and can be far smaller.", "The remaining notes are on the crystal's structure and ground state.", "In a crystal of molecules, the gap in r²SCAN+rVV10 was typically 35 to 45% narrower than by G₀W₀ in our tests."], "caution": "Some of these results are doubtful; see the notes after them.", "structure": {"cell": {"a": 6.5, "b": 7.009, "c": 9.467, "beta": 94.16}, "sites": [["C", "2a", 0.0502, 0, 0.3054], ["C", "2a", 0.0429, 0.4179, 0.8346], ["C", "2a", 0.1249, 0.5965, 0.6189], ["C", "2a", 0.1584, 0.5808, 0.9168], ["C", "2a", 0.1974, 0.261, 0.8056], ["C", "2a", 0.2235, 0.5277, 0.0612], ["C", "2a", 0.2782, 0.4824, 0.1812], ["C", "2a", 0.3345, 0.236, 0.5669], ["C", "2a", 0.3446, 0.6389, 0.8297], ["C", "2a", 0.3567, 0.3416, 0.7067], ["H", "2a", 0.0797, 0.8631, 0.1041], ["H", "2a", 0.0517, 0.7018, 0.9193], ["H", "2a", 0.1234, 0.8857, 0.3697], ["H", "2a", 0.1113, 0.7522, 0.6211], ["H", "2a", 0.1714, 0.1027, 0.2855], ["H", "2a", 0.1241, 0.5551, 0.5076], ["H", "2a", 0.1148, 0.1397, 0.7556], ["H", "2a", 0.1739, 0.248, 0.5234], ["H", "2a", 0.274, 0.2093, 0.905], ["H", "2a", 0.3309, 0.4395, 0.2867], ["H", "2a", 0.35, 0.7938, 0.8178], ["H", "2a", 0.3632, 0.0845, 0.5886], ["H", "2a", 0.4902, 0.5936, 0.8845], ["H", "2a", 0.5141, 0.3218, 0.7534], ["H", "2a", 0.4761, 0.6941, 0.5844], ["O", "2a", 0.4701, 0.3047, 0.4684], ["N", "2a", 0.3288, 0.5506, 0.689]], "relaxed_in": "r²SCAN+rVV10", "starting_structure": "a measured one from the Crystallography Open Database"}, "values": {"sites": {"C1": {"Vzz_1e21_V_per_m2": -0.64, "asymmetry": 0.74}, "C2": {"Vzz_1e21_V_per_m2": 0.8, "asymmetry": 0.78}, "C3": {"Vzz_1e21_V_per_m2": 2.13, "asymmetry": 0.36}, "C4": {"Vzz_1e21_V_per_m2": 1.2, "asymmetry": 0.5}, "C5": {"Vzz_1e21_V_per_m2": -0.58, "asymmetry": 0.61}, "C6": {"Vzz_1e21_V_per_m2": -2.72, "asymmetry": 0.05}, "C7": {"Vzz_1e21_V_per_m2": -2.53, "asymmetry": 0.09}, "C8": {"Vzz_1e21_V_per_m2": 3.35, "asymmetry": 0.25}, "C9": {"Vzz_1e21_V_per_m2": 2.01, "asymmetry": 0.81}, "C10": {"Vzz_1e21_V_per_m2": 2.37, "asymmetry": 0.33}, "H1": {"Vzz_1e21_V_per_m2": 2.79, "asymmetry": 0.01, "isotope": "2H", "quadrupole_coupling_size_MHz": 0.193, "highest_NQR_line_MHz": 0.145}, "H2": {"Vzz_1e21_V_per_m2": 2.61, "asymmetry": 0.03, "isotope": "2H", "quadrupole_coupling_size_MHz": 0.18, "highest_NQR_line_MHz": 0.136}, "H3": {"Vzz_1e21_V_per_m2": 2.72, "asymmetry": 0.02, "isotope": "2H", "quadrupole_coupling_size_MHz": 0.188, "highest_NQR_line_MHz": 0.142}, "H4": {"Vzz_1e21_V_per_m2": 2.69, "asymmetry": 0.06, "isotope": "2H", "quadrupole_coupling_size_MHz": 0.186, "highest_NQR_line_MHz": 0.142}, "H5": {"Vzz_1e21_V_per_m2": 2.74, "asymmetry": 0.02, "isotope": "2H", "quadrupole_coupling_size_MHz": 0.189, "highest_NQR_line_MHz": 0.143}, "H6": {"Vzz_1e21_V_per_m2": 2.73, "asymmetry": 0.04, "isotope": "2H", "quadrupole_coupling_size_MHz": 0.189, "highest_NQR_line_MHz": 0.143}, "H7": {"Vzz_1e21_V_per_m2": 2.73, "asymmetry": 0.02, "isotope": "2H", "quadrupole_coupling_size_MHz": 0.188, "highest_NQR_line_MHz": 0.142}, "H8": {"Vzz_1e21_V_per_m2": 2.66, "asymmetry": 0.07, "isotope": "2H", "quadrupole_coupling_size_MHz": 0.184, "highest_NQR_line_MHz": 0.141}, "H9": {"Vzz_1e21_V_per_m2": 2.75, "asymmetry": 0.01, "isotope": "2H", "quadrupole_coupling_size_MHz": 0.19, "highest_NQR_line_MHz": 0.143}, "H10": {"Vzz_1e21_V_per_m2": 2.81, "asymmetry": 0.0, "isotope": "2H", "quadrupole_coupling_size_MHz": 0.194, "highest_NQR_line_MHz": 0.146}, "H11": {"Vzz_1e21_V_per_m2": 2.7, "asymmetry": 0.05, "isotope": "2H", "quadrupole_coupling_size_MHz": 0.187, "highest_NQR_line_MHz": 0.142}, "H12": {"Vzz_1e21_V_per_m2": 2.59, "asymmetry": 0.07, "isotope": "2H", "quadrupole_coupling_size_MHz": 0.179, "highest_NQR_line_MHz": 0.137}, "H13": {"Vzz_1e21_V_per_m2": 2.71, "asymmetry": 0.05, "isotope": "2H", "quadrupole_coupling_size_MHz": 0.188, "highest_NQR_line_MHz": 0.143}, "H14": {"Vzz_1e21_V_per_m2": 2.65, "asymmetry": 0.05, "isotope": "2H", "quadrupole_coupling_size_MHz": 0.183, "highest_NQR_line_MHz": 0.14}, "H15": {"Vzz_1e21_V_per_m2": 2.65, "asymmetry": 0.19, "isotope": "2H", "quadrupole_coupling_size_MHz": 0.183, "highest_NQR_line_MHz": 0.146}, "O": {"Vzz_1e21_V_per_m2": 15.6, "asymmetry": 0.93, "isotope": "17O", "quadrupole_coupling_size_MHz": 9.68, "highest_NQR_line_MHz": 2.59}, "N": {"Vzz_1e21_V_per_m2": -9.78, "asymmetry": 0.03, "Vzz_axis": "at 71° to its shortest bond (to C)", "isotope": "14N", "quadrupole_coupling_size_MHz": 4.83, "highest_NQR_line_MHz": 3.67}}}, "ground_state": {"method": "r²SCAN+rVV10", "program": "dft", "energy_above_hull_meV_per_atom": 213, "magnetic_order": "none"}, "notes_on_the_results": {"notes": ["Among the atoms of N, Vzz lies along 2 different directions.", "By Löwdin's projections, N's p orbital along the axis of Vzz holds 1.62 electrons, and the two across it 1.14 each on average. These counts move charge from anions to cations, so they compare only between sites with like neighbours, and to about 0.03 electron. In our tests such counts followed large changes of a gradient, but not always those of about 10%.", "Where the asymmetry is near 1, Vzz's sign and axis say little.", "The remaining notes are on the crystal's structure and ground state.", "Its volume ends 9% smaller and its cell's a ends 7% shorter than in the measured structure from which it began. The calculation leaves out thermal and zero-point expansion."]}, "run_times": {"this_property": ["r²SCAN+rVV10 single point with electric field gradients (54 atoms, 96 k-points): 26 s on 16 vCPUs (AMD EPYC).", "r²SCAN+rVV10 single point (54 atoms, 96 k-points): 30 s on 16 vCPUs (AMD EPYC).", "Together these used 15 vCPU-minutes."]}}